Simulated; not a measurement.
{"fragment": "NiCp2", "formula": "NiC10H10", "covered_by": "CH3*, 8 in the cell, or 5.2 a nm²", "abbreviations": {"Cp": "cyclopentadienyl, C5H5"}, "face": "NiSi(111)", "about": "Part of a network of reactions for the thermal atomic layer deposition of NiSi on itself. The slab was cut from the crystal at rev-vdW-DF2's lattice (a = 5.156, b = 3.364, c = 5.600 Å), and is 8.2 Å thick, with its lowest 57% of atoms held and Ni and Si outermost. In rev-vdW-DF2 it had the lowest surface energy, by only 1 to 3%, of 39 endings of 9 low-index faces that aren't polar, each in its smallest cell, at chemical potentials midway between those of the film's equilibria with its two neighbouring solids. In rev-vdW-DF2's tests of this slab with Cl, CO and an adatom, a finer k-mesh than the energies' moved an energy of adsorption by up to 0.01 eV (0.8%), a wider cell (where the site was the same) by 0.009 eV (0.7%), and more held layers by 0.03 eV (2.3%), where the percentages are of those energies' mean size.", "method": "Plane-wave PAW DFT in our DFT code. rev-vdW-DF2 made the structures and vibrations, from starts that learned potentials proposed, and r²SCAN+rVV10, optB88-vdW and RPBE are single points on those structures. optB88-vdW is close kin to rev-vdW-DF2, so their agreement shows little. RPBE has no dispersion, so it binds large fragments too weakly, to the slab and to each other. A star marks what is adsorbed. Energies are electronic, with no zero-point energy unless they say so. PET-MAD ran with D3 dispersion. The slab is Ni56Si64, with its lowest 68 atoms held, in a cell of 1.54 nm² by 30 Å, with a dipole correction. Its k-mesh is 2×2 shifted for structures and 3×3 shifted for energies, which are extrapolated from a Gaussian smearing of 0.2 eV. Each energy had a search for lower electronic states. rev-vdW-DF2's also tested for a magnet, and the other methods have spin only where it found one. In a bond or a structure the slab's atoms are marked (s) and the layer's (l), and z is from the slab's highest atom under the layer alone. Atoms count as bonded within 1.22 times the sum of their covalent radii plus 0.1 Å, and hollows of different stacking aren't told apart. Wavenumbers are with the slab held still, so by the reduced mass the stretch of a bond to one of its atoms is too low, by up to about half where that atom is much the lighter. The layer is held still too, so the stretch of a heavy atom's bond to one of its light atoms can be several times too low. The layer's copies are spectators, and whatever the equation names is added to them. Every structure has that same count, which stay whole on the slab but are arranged anew, and its energy is taken against the layer alone, as its own search arranged it, which needn't be the lowest way. What is added can squeeze the spectators into the rest of a small cell, which can cost more than on a wide face at this coverage. Only a metal atom that is added, bare or in a complex, may bond to spectators, and not if one of its ligands is their like. Any other bond to one counts as another species, and so as another step. Whether such a layer would form, or last at a process's temperature, isn't tested here.", "the_layer_alone_in_rev-vdW-DF2": {"copies_by_their_bonds": {"C to 1 Si": 8}}, "known_errors": ["Against 9 binding energies of H, O and small molecules on Ru, Rh and Ir, derived from measurements, the mean absolute error was 0.33 eV (29% of the mean size) in rev-vdW-DF2, 0.49 (43%) in r²SCAN+rVV10, 0.33 (29%) in optB88-vdW and 0.29 (25%) in RPBE. In rev-vdW-DF2, all of them were too strong. RPBE's error is mostly that of NH₃ and two alkanes, which it binds too weakly or not at all. In rev-vdW-DF2, 7 differences between them of over 0.2 eV (0.61 on average) were 25% off, and 100% had the right sign. So rev-vdW-DF2 missed our pass mark (0.2 eV and 25%, with differences under 50% off and 85% right in sign). Trends between faces are barely tested. No measured case had a halogen, a precursor or a large ligand, or was on Mo or a compound.", "In all 26 whole reactions that were checked against tabulated enthalpies (of metal halides, carbonyls and RuO₄), all four methods put the way from the gaseous precursor to the film too far uphill, by a mean 1.6 to 1.9 eV a molecule (47% to 57% of the mean size). Their spread doesn't show this error, and how it's shared among the steps is unknown.", "That check is of clean faces. Among spectators only two values were checked, water's binding among O on Ru and CO's barrier to burning among O on Rh (with 0.44 of a layer, against the measured 0.5), and the mean absolute error was 0.18 eV (20% of the mean size) in rev-vdW-DF2, 0.33 (37%) in r²SCAN+rVV10, 0.18 (21%) in optB88-vdW and 0.27 (30%) in RPBE. These are too few for a pass.", "A lower arrangement may exist. A fragment that is no step's reactant has seldom had such a start.", "Of 161 random states and tops on covered faces, a search twice as long from another seed found one lower by over 0.1 eV for 29 (18%), by 1.12 eV at most, and only a higher one for 25. It found one for 1 of the 2 that had none.", "In 14 random cases with no spin in the narrower cells, VASP's r²SCAN+rVV10 gave the saddles' heights over their two ends within 0.008 eV of this program's on average (1.0% of their mean size), and 0.04 eV at worst."], "search": "The learned potential PET-MAD relaxed 56 starts, and then 32 changes to the lowest. The starts brought the free molecule down onto the layer or into a hole in it, or took its poses from the clean face, so a lower form may lie behind a barrier. Another learned potential relaxed the lowest again. DFT relaxed 5 of the proposed structures.", "reaction": "NiCp2(g) → NiCp2*", "its_energy_eV": {"covered": {"rev-vdW-DF2": -0.54, "r²SCAN+rVV10": -0.38, "optB88-vdW": -0.56, "RPBE": 1.27, "range": "1.83 eV, 266% of their mean size (0.18 eV without RPBE)", "signs": "differ, but only by RPBE's"}, "clean": {"rev-vdW-DF2": -1.91, "r²SCAN+rVV10": -1.77, "optB88-vdW": -1.91, "RPBE": -0.67}}, "rise_from_the_clean_face_eV": {"rev-vdW-DF2": 1.37, "r²SCAN+rVV10": 1.39, "optB88-vdW": 1.34, "RPBE": 1.94, "range": "0.60 eV, 40% of their mean size (0.05 eV without RPBE)", "signs": "agree"}, "in_rev-vdW-DF2": {"bonded": "C to 1 Si (×2)", "bonded_on_the_clean_face": "C to 1 Si (×2)", "bonds_to_the_slab_Å": {"C16–Si(s)": [1.98], "C18–Si(s)": [1.97]}, "own_bonds_Å": {"Ni1–C2": 2.13, "Ni1–C4": 2.15, "C2–C4": 1.42, "Ni1–C6": 2.09, "C4–C6": 1.44, "Ni1–C8": 2.1, "C6–C8": 1.43, "Ni1–C10": 2.08, "C2–C10": 1.44, "C8–C10": 1.43, "Ni1–C12": 1.92, "Ni1–C14": 2.02, "C12–C14": 1.43, "C14–C16": 1.5, "C16–C18": 1.55, "Ni1–C20": 2.01, "C12–C20": 1.43, "C18–C20": 1.5}, "bader_charge_e": -1.04, "bader_charges_e": {"Ni1": 0.56, "C2": -0.11, "C4": -0.1, "C6": -0.12, "C8": -0.11, "C10": -0.12, "C12": -0.12, "C14": -0.11, "C16": -0.54, "C18": -0.53, "C20": -0.1}, "work_function_eV": {"the_layer_alone": 4.12, "with_it": 4.04}, "to_the_nearest_spectators_Å": ["H19–H(l) 1.97", "H21–H(l) 2.10", "H15–H(l) 2.22"], "structure_Å": "Ni1 0.00 0.00 4.10; C2 -0.03 0.91 6.03; H3 -0.49 1.86 6.28; C4 -0.63 -0.37 6.12; H5 -1.65 -0.58 6.45; C6 0.33 -1.34 5.67; H7 0.16 -2.41 5.62; C8 1.55 -0.67 5.36; H9 2.47 -1.13 5.02; C10 1.31 0.73 5.54; H11 2.03 1.52 5.36; C12 -1.15 0.37 2.62; H13 -2.16 0.70 2.85; C14 -0.69 -0.98 2.48; H15 -1.33 -1.84 2.63; C16 0.55 -1.04 1.65; H17 1.29 -1.72 2.10; C18 1.04 0.44 1.63; H19 2.06 0.57 1.99; C20 0.03 1.16 2.47; H21 0.05 2.25 2.57; Si(s) 0.49 -1.74 -0.20; Si(s) 1.06 1.09 -0.23; H(l) 3.95 0.16 2.36; H(l) -0.78 4.16 2.38; H(l) -3.34 -1.56 1.73"}, "run_times": ["a search for a fragment's layers with the learned potential PET-MAD (200 atoms): 7,613 s on 16 vCPUs (AMD EPYC).", "anneals by molecular dynamics, and relaxations with a learned potential, and not DFT (152 atoms): 76 s on one shared H100.", "relaxations with a learned potential, and not DFT, 2 runs (152 to 173 atoms): 1 to 4 s each on one shared H100.", "rev-vdW-DF2 relaxation of a slab in our DFT code, 9 runs (152 to 173 atoms): 184 to 2,562 s each on 16 vCPUs (AMD EPYC, Intel Xeon).", "rev-vdW-DF2 single point on a slab in our DFT code, with a search for lower electronic states, 4 runs (152 to 173 atoms): 53 to 969 s each on 16 vCPUs (AMD EPYC, Intel Xeon).", "a search for a fragment's poses with the learned potential PET-MAD (141 atoms): 1,757 s on 16 vCPUs (AMD EPYC).", "a search for a fragment's poses among spectators with the learned potential PET-MAD (173 atoms): 702 s on 16 vCPUs (AMD EPYC).", "r²SCAN+rVV10 single point on a slab in our DFT code, with a search for lower electronic states, 2 runs (152 to 173 atoms): 367 to 402 s each on 16 vCPUs (AMD EPYC, Intel Xeon).", "optB88-vdW single point on a slab in our DFT code, with a search for lower electronic states, 2 runs (152 to 173 atoms): 88 to 94 s each on 16 vCPUs (AMD EPYC).", "RPBE single point on a slab in our DFT code, with a search for lower electronic states, 2 runs (152 to 173 atoms): 92 to 183 s each on 16 vCPUs (AMD EPYC, Intel Xeon).", "rev-vdW-DF2 single point on a slab in our DFT code, with a search for lower electronic states (173 atoms): 408 s on 32 vCPUs (Intel Xeon).", "rev-vdW-DF2 force constants of an adsorbate by finite differences in our DFT code, 4 runs (173 atoms): 987 to 3,240 s each on 16 vCPUs (AMD EPYC, Intel Xeon)."]}